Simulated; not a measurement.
{"material": "Ag(001) on C(111) (diamond structure)", "family": "metal films on covalent crystals", "design": {"metal": "Ag(001)", "substrate": "diamond(111)"}, "interface": "Ag(001) on C(111) (diamond structure)", "metal_structure": "fcc", "model": "A clean film on a clean face, at 0 K. It is strained to a common cell with at least six of its atoms to a layer, and never to a smaller one or a multiple of that, even where the two lattices match, so it usually meets the face at many different sites. The work of adhesion is the work to part them, or twice the metal's surface energy if that is less. The contact angle follows from it by the Young–Dupré equation.", "method": "r²SCAN+rVV10 with PAW at 450 eV, in the DFT code. The learned potential PET-MAD searched for the face's reconstruction and the film's placing, and DFT relaxed the lowest that it found, with the ceramic's lower half held and the film's outer layers rigid. There is no dipole correction. The ceramic's surface energy is for a slab 32 Å thick, with four times the layers of the one under the film and all its atoms free, by r²SCAN+rVV10, with its own PAW datasets and a smooth cutoff centred on 450 eV, with a dipole correction and 0.05 eV of smearing. A slab half as thick gives the same within 1%. Each material's crystal, the ceramic's surface energy, the metal's and an insulator's band edges were calculated once beforehand, and aren't among this design's timed runs. The crystals and edges are from the DFT code, and a surface energy whose method isn't given above is from the DFT code.", "check_against_measurements": {"summary": "This method failed its check. The work of adhesion was compared with published wetting, mostly read at second hand. Nearly all is of liquid drops, whose works were divided by 0.78, the median ratio of the liquids' measured tensions to the calculated surface energies. On 27 pairs, changes were 0.65 J/m² off, where 0.45 was allowed and predicting none gives 0.61, and the values were 0.7 J/m² too high on average, perhaps because the measured faces were oxidised. Changes of metal on one crystal were 0.44 off, against 0.70, and changes of crystal 0.92, against 0.36. The angle was not scored, and the height and the barrier are unchecked. Only six of the listed crystals were compared, and no film of Sb, Bi or a compound.", "properties": {}}, "caution": "Some of these results are doubtful; see the notes after them.", "work_of_adhesion_J_per_m2": 0.89, "work_to_part_J_per_m2": 0.89, "work_to_part_before_sides_relax_J_per_m2": 0.94, "work_to_part_by_PET_MAD_J_per_m2": 0.42, "given_back_as_sides_relax_J_per_m2": {"film": 0.01, "ceramic": 0.04}, "contact_angle_degrees": 108, "metal_surface_energy_J_per_m2": 1.29, "ceramic_surface_energy_mean_of_both_faces_J_per_m2": 4.15, "first_layer_above_highest_ceramic_atom_angstrom": 2.41, "first_layer_to_nearest_ceramic_atom": {"Ag–C": {"least_angstrom": 2.45, "mean_angstrom": 2.67, "film_atoms": 8, "film_atoms_near_the_least": 6, "near_means_within_angstrom": 0.35}}, "in_the_top_angstrom_of_a_cell_of_the_bare_face": "4 C", "area_angstrom2": 65.8, "film_principal_strains": [0.0426, -0.0502], "angle_as_laid_between_film_shortest_in_plane_bond_and_face_shortest_repeat_degrees": 23.4, "k_mesh": [4, 3, 1], "electron_barrier_with_HSE06_edges_eV": 3.69, "ceramic_HSE06_gap_on_its_mesh_eV": 5.34, "barrier_range_over_the_middle_atoms_eV": 0.32, "barrier_definition": "The bulk's HSE06 conduction edge, lined up on the electrostatic potential at the slab's middle atoms, less the slab's r²SCAN+rVV10 Fermi level. The range is the span of those atoms' line-ups. That span is between single sites of a thin, relaxed slab, and isn't the mean's error. In 173 test designs the innermost atoms alone moved the mean by at most about 0.25 eV.", "bulk_HSE06_and_r2SCAN_edges_seconds_on_16_CPUs": 7, "structure_relaxed_by_PET_MAD": {"cell_angstrom": [[6.29, 2.179, 0.0], [-5.032, 8.715, 0.0], [0.0, 0.0, 26.702]], "elements": ["C", "C", "C", "C", "C", "C", "C", "C", "C", "C", "C", "C", "C", "C", "C", "C", "C", "C", "C", "C", "C", "C", "C", "C", "C", "C", "C", "C", "C", "C", "C", "C", "C", "C", "C", "C", "C", "C", "C", "C", "C", "C", "C", "C", "C", "C", "C", "C", "C", "C", "C", "C", "C", "C", "C", "C", "C", "C", "C", "C", "C", "C", "C", "C", "C", "C", "C", "C", "C", "C", "C", "C", "C", "C", "C", "C", "C", "C", "C", "C", "C", "C", "C", "C", "C", "C", "C", "C", "C", "C", "C", "C", "C", "C", "C", "C", "Ag", "Ag", "Ag", "Ag", "Ag", "Ag", "Ag", "Ag", "Ag", "Ag", "Ag", "Ag", "Ag", "Ag", "Ag", "Ag", "Ag", "Ag", "Ag", "Ag", "Ag", "Ag", "Ag", "Ag", "Ag", "Ag", "Ag", "Ag", "Ag", "Ag", "Ag", "Ag"], "positions_angstrom": [[0.572, 5.48, 5.502], [1.83, 7.659, 5.502], [-3.202, 7.659, 5.502], [3.088, 1.123, 5.502], [4.346, 3.302, 5.502], [-0.686, 3.302, 5.502], [3.184, 5.425, 6.195], [-1.848, 5.425, 6.195], [-0.59, 7.604, 6.195], [0.668, 9.783, 6.195], [0.668, 1.068, 6.195], [1.926, 3.247, 6.195], [-0.653, 4.736, 5.5], [0.605, 6.915, 5.5], [1.863, 9.094, 5.5], [-3.169, 9.094, 5.5], [3.121, 2.557, 5.5], [4.379, 4.736, 5.5], [1.758, 4.796, 6.2], [3.016, 6.975, 6.2], [-2.016, 6.975, 6.2], [-0.758, 9.154, 6.2], [5.532, 2.618, 6.2], [0.5, 2.618, 6.2], [-1.32, 5.12, 7.734], [-0.063, 7.299, 7.734], [1.195, 9.478, 7.734], [1.195, 0.762, 7.734], [2.453, 2.941, 7.734], [3.711, 5.12, 7.734], [1.295, 5.063, 7.754], [2.553, 7.242, 7.754], [-2.479, 7.242, 7.754], [-1.221, 9.421, 7.754], [5.069, 2.884, 7.754], [0.037, 2.884, 7.754], [-2.516, 4.358, 8.259], [-1.258, 6.537, 8.259], [-0.0, 8.715, 8.259], [0.0, 0.0, 8.259], [1.258, 2.179, 8.259], [2.516, 4.358, 8.259], [-0.0, 4.358, 8.259], [1.258, 6.537, 8.259], [-3.774, 6.537, 8.259], [-2.516, 8.715, 8.259], [3.774, 2.179, 8.259], [-1.258, 2.179, 8.259], [-2.519, 4.36, 9.912], [-1.26, 6.538, 9.912], [-0.002, 8.716, 9.911], [-0.004, 0.003, 9.909], [1.254, 2.181, 9.91], [2.514, 4.359, 9.912], [-0.008, 4.362, 9.745], [1.252, 6.54, 9.744], [-3.781, 6.541, 9.743], [-2.524, 8.72, 9.744], [3.766, 2.183, 9.743], [-1.266, 2.185, 9.742], [0.053, 5.779, 10.313], [1.312, 7.957, 10.312], [-3.723, 7.96, 10.31], [2.567, 1.422, 10.312], [3.827, 3.601, 10.312], [-1.207, 3.603, 10.313], [2.467, 5.838, 10.339], [-2.565, 5.84, 10.338], [-1.305, 8.017, 10.337], [-0.05, 10.196, 10.335], [-0.052, 1.484, 10.336], [1.21, 3.659, 10.338], [-0.612, 6.172, 12.603], [0.645, 8.342, 12.603], [-4.392, 8.345, 12.577], [1.901, 1.805, 12.596], [3.162, 3.974, 12.625], [-1.875, 3.991, 12.602], [1.983, 6.117, 11.864], [-3.047, 6.117, 11.86], [-1.792, 8.297, 11.865], [4.497, 1.762, 11.862], [-0.534, 1.76, 11.857], [0.723, 3.938, 11.869], [-1.874, 5.446, 12.61], [-0.611, 7.615, 12.575], [0.647, 9.797, 12.575], [0.639, 1.079, 12.601], [1.905, 3.247, 12.58], [3.161, 5.438, 12.604], [0.56, 5.487, 11.859], [1.819, 7.664, 11.853], [-3.212, 7.665, 11.861], [3.074, 1.13, 11.856], [4.331, 3.309, 11.851], [-0.699, 3.309, 11.863], [6.854, 8.4, 15.023], [3.91, 8.668, 15.005], [0.924, 8.944, 14.936], [4.23, 11.399, 15.072], [1.262, 11.686, 14.961], [-1.759, 11.949, 14.961], [1.547, 14.403, 15.098], [3.58, 5.953, 14.955], [1.96, 4.741, 17.065], [5.208, 7.172, 17.087], [2.238, 7.453, 17.025], [5.562, 9.906, 17.084], [2.554, 10.162, 17.054], [-0.388, 10.453, 17.029], [2.902, 12.898, 17.091], [-0.116, 13.156, 17.043], [6.892, 8.401, 19.164], [3.904, 8.674, 19.164], [0.916, 8.946, 19.164], [4.219, 11.397, 19.164], [1.231, 11.67, 19.164], [-1.757, 11.942, 19.164], [1.546, 14.393, 19.164], [3.59, 5.95, 19.164], [1.939, 4.724, 21.202], [5.241, 7.176, 21.202], [2.253, 7.448, 21.202], [5.555, 9.899, 21.202], [2.568, 10.172, 21.202], [-0.42, 10.444, 21.202], [2.882, 12.895, 21.202], [-0.106, 13.167, 21.202]]}, "structure_relaxed_by_DFT": {"cell_angstrom": [[6.29, 2.179, 0.0], [-5.032, 8.715, 0.0], [0.0, 0.0, 26.702]], "elements": ["C", "C", "C", "C", "C", "C", "C", "C", "C", "C", "C", "C", "C", "C", "C", "C", "C", "C", "C", "C", "C", "C", "C", "C", "C", "C", "C", "C", "C", "C", "C", "C", "C", "C", "C", "C", "C", "C", "C", "C", "C", "C", "C", "C", "C", "C", "C", "C", "C", "C", "C", "C", "C", "C", "C", "C", "C", "C", "C", "C", "C", "C", "C", "C", "C", "C", "C", "C", "C", "C", "C", "C", "C", "C", "C", "C", "C", "C", "C", "C", "C", "C", "C", "C", "C", "C", "C", "C", "C", "C", "C", "C", "C", "C", "C", "C", "Ag", "Ag", "Ag", "Ag", "Ag", "Ag", "Ag", "Ag", "Ag", "Ag", "Ag", "Ag", "Ag", "Ag", "Ag", "Ag", "Ag", "Ag", "Ag", "Ag", "Ag", "Ag", "Ag", "Ag", "Ag", "Ag", "Ag", "Ag", "Ag", "Ag", "Ag", "Ag"], "positions_angstrom": [[0.572, 5.48, 5.502], [1.83, 7.659, 5.502], [-3.202, 7.659, 5.502], [3.088, 1.123, 5.502], [4.346, 3.302, 5.502], [-0.686, 3.302, 5.502], [3.184, 5.425, 6.195], [-1.848, 5.425, 6.195], [-0.59, 7.604, 6.195], [0.668, 9.783, 6.195], [0.668, 1.068, 6.195], [1.926, 3.247, 6.195], [-0.653, 4.736, 5.5], [0.605, 6.915, 5.5], [1.863, 9.094, 5.5], [-3.169, 9.094, 5.5], [3.121, 2.557, 5.5], [4.379, 4.736, 5.5], [1.758, 4.796, 6.2], [3.016, 6.975, 6.2], [-2.016, 6.975, 6.2], [-0.758, 9.154, 6.2], [5.532, 2.618, 6.2], [0.5, 2.618, 6.2], [-1.32, 5.12, 7.734], [-0.063, 7.299, 7.734], [1.195, 9.478, 7.734], [1.195, 0.762, 7.734], [2.453, 2.941, 7.734], [3.711, 5.12, 7.734], [1.295, 5.063, 7.754], [2.553, 7.242, 7.754], [-2.479, 7.242, 7.754], [-1.221, 9.421, 7.754], [5.069, 2.884, 7.754], [0.037, 2.884, 7.754], [-2.516, 4.358, 8.259], [-1.258, 6.537, 8.259], [0.0, 8.715, 8.259], [0.0, 0.0, 8.259], [1.258, 2.179, 8.259], [2.516, 4.358, 8.259], [0.0, 4.358, 8.259], [1.258, 6.537, 8.259], [-3.774, 6.537, 8.259], [-2.516, 8.715, 8.259], [3.774, 2.179, 8.259], [-1.258, 2.179, 8.259], [-2.517, 4.359, 9.907], [-1.258, 6.537, 9.906], [0.0, 8.716, 9.906], [-0.002, 0.002, 9.906], [1.256, 2.18, 9.907], [2.516, 4.358, 9.907], [-0.005, 4.361, 9.741], [1.253, 6.539, 9.739], [-3.779, 6.54, 9.738], [-2.522, 8.719, 9.739], [3.768, 2.183, 9.738], [-1.264, 2.184, 9.738], [0.058, 5.776, 10.316], [1.318, 7.955, 10.314], [-3.717, 7.958, 10.313], [2.572, 1.419, 10.313], [3.831, 3.599, 10.314], [-1.202, 3.6, 10.316], [2.468, 5.838, 10.34], [-2.565, 5.84, 10.338], [-1.306, 8.017, 10.338], [-0.05, 10.197, 10.338], [-0.052, 1.484, 10.339], [1.209, 3.66, 10.341], [-0.61, 6.17, 12.598], [0.65, 8.34, 12.587], [-4.395, 8.346, 12.564], [1.898, 1.805, 12.581], [3.166, 3.975, 12.608], [-1.874, 3.991, 12.592], [1.994, 6.111, 11.852], [-3.038, 6.114, 11.849], [-1.782, 8.293, 11.854], [4.506, 1.756, 11.851], [-0.526, 1.756, 11.848], [0.733, 3.934, 11.858], [-1.864, 5.442, 12.604], [-0.595, 7.608, 12.569], [0.657, 9.79, 12.575], [0.646, 1.076, 12.603], [1.916, 3.243, 12.59], [3.168, 5.435, 12.603], [0.567, 5.484, 11.846], [1.826, 7.662, 11.841], [-3.207, 7.663, 11.847], [3.08, 1.125, 11.845], [4.337, 3.306, 11.841], [-0.694, 3.306, 11.851], [6.872, 8.382, 15.039], [3.89, 8.666, 15.03], [0.902, 8.936, 14.97], [4.215, 11.39, 15.09], [1.248, 11.684, 14.993], [-1.745, 11.935, 14.984], [1.541, 14.396, 15.09], [3.578, 5.944, 14.966], [1.95, 4.731, 17.05], [5.219, 7.164, 17.073], [2.241, 7.444, 17.014], [5.557, 9.898, 17.074], [2.548, 10.158, 17.046], [-0.407, 10.45, 17.024], [2.887, 12.895, 17.085], [-0.116, 13.156, 17.027], [6.89, 8.401, 19.104], [3.903, 8.674, 19.104], [0.915, 8.946, 19.104], [4.217, 11.397, 19.104], [1.23, 11.67, 19.104], [-1.758, 11.942, 19.104], [1.544, 14.393, 19.104], [3.588, 5.95, 19.104], [1.937, 4.724, 21.142], [5.239, 7.176, 21.142], [2.252, 7.448, 21.142], [5.554, 9.899, 21.142], [2.566, 10.172, 21.142], [-0.421, 10.444, 21.142], [2.881, 12.895, 21.142], [-0.107, 13.167, 21.142]]}, "notes_on_the_results": {"warnings": ["The film lies on a thinner slab than the surface energy is for, and wasn't tried on a thicker one."]}, "run_times": ["search of a film's placings with PET-MAD (128 atoms): 54 s on 16 vCPUs (AMD EPYC).", "r²SCAN+rVV10 relaxation of a slab, 5 runs (32 to 128 atoms): 48 to 184 s each on 16 vCPUs (AMD EPYC, Intel Xeon).", "r²SCAN+rVV10 levels of a slab (128 atoms): 80 s on 16 vCPUs (AMD EPYC)."]}